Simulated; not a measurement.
{"formula": "Cs6BaBr8", "space_group": "R-3", "property": "orbital make-up of the electronic states", "method": {"name": "r²SCAN+rVV10, with Löwdin's projections of the states", "program": "our DFT code", "known_error": "In our tests on 61 crystals, our DFT code and VASP agreed within 0.05 eV on a centre and 1 point on a share nine times in ten, but another choice of orbitals often changes a share by 10 to 60% of itself, and typically moves a centre by 0.1 eV, or by 0.3 for an early metal's d and 0.7 for a metal's p."}, "notes": ["Our DFT code projects the states on free atoms' orbitals, made orthogonal by Löwdin's method, and our own script averages over energy, so counts and shares are approximate.", "A shell's centre is the mean energy of the middle 80% of its filled states, over all its element's atoms, and its marks are the means around their 10% and 90% points. Its count includes its share of the bonds, so a formally empty shell has one too.", "Energies are from the valence-band top, and states are counted down to −17 eV. A shell may have gaps between its marks, so its centre is a mean and needn't be a level. Weight in a distant band can pull a mark far out, and the centre too.", "The shares of the highest filled and the lowest empty state are means over any states that are degenerate with them. Those within 0.3 eV can differ, since a flatter band nearby can outweigh that state.", "The empty d shell of Ba is projected on for the shares, and not for the counts.", "The empty d shell of Cs isn't projected on, so the other atoms' shares take in part of that weight.", "The d shell of Ba is wide enough to take in part of the neighbours' states, so its weight in the filled states can be too high.", "These states are calculated without spin–orbit coupling, which would split Ba 5p, Br 4p and Cs 5p.", "The remaining notes are on the crystal's structure and ground state.", "The gap of a halide in r²SCAN+rVV10 is typically 25 to 35% too narrow, by our tests."], "caution": "Some of these results are doubtful; see the notes after them.", "values": {"filled_shells": {"Cs 5p": {"electrons_per_atom": 6.0, "centre_eV": -6.58, "lower_mark_eV": -6.9, "upper_mark_eV": -6.4}, "Ba 5p": {"electrons_per_atom": 6.0, "centre_eV": -11.06, "lower_mark_eV": -11.9, "upper_mark_eV": -11.0}, "Br 4p": {"electrons_per_atom": 5.8, "centre_eV": -0.67, "lower_mark_eV": -1.2, "upper_mark_eV": -0.1}}, "shares_within_0.3_eV_of_the_valence_band_top_percent": {"Br 4p": 97, "the rest": 3}, "shares_within_0.3_eV_of_the_conduction_band_bottom_percent": {"Br 4p": 2, "the rest": 98}, "shares_of_the_highest_filled_state_percent": {"Br 4p": 97, "the rest": 3}, "shares_of_the_lowest_empty_state_percent": {"the rest": 100}}, "structure": {"cell": {"a": 10.485, "c": 21.04}, "sites": [["Cs", "18f", 0.0146, 0.4063, 0.9193], ["Ba", "3a", 0, 0, 0], ["Br", "6c", 0, 0, 0.3418], ["Br", "18f", 0.0075, 0.2565, 0.0844]], "relaxed_in": "r²SCAN+rVV10", "starting_structure": "a calculated one from the Alexandria database"}, "ground_state": {"method": "r²SCAN+rVV10", "program": "our DFT code", "energy_above_hull_meV_per_atom": 52, "magnetic_order": "none"}, "notes_on_the_results": {"notes": ["The highest energy at which Cs 5p holds most of the states is −6.33 eV, and the next band begins 4.90 eV above that. The highest energy at which Ba 5p holds most of the states is −11.03 eV, and the next band begins 4.10 eV above that.", "The rest of the states lies in shells that aren't named, such as most elements' outer s, or in no orbital, as between the atoms. At the conduction-band bottom it is so large that the named shells are a poor description. Most metals' empty p shells aren't projected on, so their neighbours' counts and shares take in part of that weight."]}, "run_times": {"this_property": ["Our DFT code, r²SCAN+rVV10 single point with density of states, 2 runs (15 atoms, 3×3×3 k-mesh, 7×7×7 k-mesh for the density of states): 36 to 64 s each on 16 vCPUs (Intel Xeon).", "Of these, the runs added for the analysis of the shells (methods run: r²SCAN+rVV10) used 17 vCPU-minutes.", "Of these, the runs added for the analysis of the band edges (methods run: r²SCAN+rVV10) used 9.6 vCPU-minutes.", "A calculation may also rest on runs that weren't added for it."]}}